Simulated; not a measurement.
{"formula": "YSiO2N", "space_group": "C2/c", "property": "point defect", "of": {"defect": "N on Si's site", "site": ["Si", "8f", 0.2161, 0.4562, 0.125]}, "method": {"name": "r²SCAN supercell at one k-point, searched from several starting structures in PBEsol, corrected for its size, and set against HSE06's band edges", "program": "VASP 6.6.1, with our DFT code for the band edges and the permittivity, and pydefect 0.10.1 for the correction"}, "notes": ["N₂ and O₂ are taken as no richer than at 1000 K and 1 bar, and all else is at 0 K.", "The remaining notes are on the crystal's structure and ground state.", "The gap in r²SCAN is typically 20 to 30% too narrow, by our tests."], "caution": "Some of these results are doubtful; see the notes after them.", "values": {"host_band_gap_eV": 5.77, "stable_charges": [1, -1, -3], "further_charges_may_be_stable": true, "transition_levels": [{"charges": "+1/-1", "above_valence_band_eV": 2.41, "below_conduction_band_eV": 3.36}, {"charges": "-1/-3", "above_valence_band_eV": 3.68, "below_conduction_band_eV": 2.09}], "formation_energy_with_fermi_level_at_valence_band_top_eV": {"+1": 5.25, "0": 7.93, "-1": 10.08, "-2": 13.78, "-3": 17.44}, "formation_energy_with_fermi_level_in_mid_gap_eV": 7.19, "growth_for_these_energies": {"favours_the_defect": "most", "chemical_potentials_from_elements_at_0_K_eV": {"N": -1.03, "Si": -1.62}, "in_equilibrium_with": ["N₂ gas at 1000 K and 1 bar", "solid Y₂O₃ from the Materials Project", "solid Y₂SiO₅ from the Materials Project"]}, "opposite_growth": {"chemical_potentials_from_elements_at_0_K_eV": {"N": -2.25, "Si": 0.0}, "in_equilibrium_with": ["elemental Si", "solid Y₂O₃ from the Materials Project", "solid Y₂SiO₅ from the Materials Project"], "adds_to_formation_energy_eV": 2.84}, "capture_of_a_carrier": {"charge_before": 1, "captures": "electron", "zero_phonon_line_eV": 3.09, "relaxation_energy_eV": 1.51, "mean_phonon_energy_meV": 88, "huang_rhys_factor": null, "classical_barrier_to_nonradiative_capture_eV": 0.42, "emission_peak_if_radiative_eV": 1.58, "emission_width_at_300_K_eV": 0.88}}, "structure": {"cell": {"a": 7.03, "b": 12.197, "c": 18.19, "beta": 90.86}, "sites": [["Y", "4a", 0, 0, 0], ["Y", "4e", 0, 0.0084, 0.25], ["Y", "4e", 0, 0.3186, 0.25], ["Y", "4e", 0, 0.6551, 0.25], ["Y", "8f", 0.0196, 0.3344, 0.5006], ["Si", "8f", 0.0798, 0.1722, 0.6288], ["Si", "8f", 0.205, 0.2106, 0.1211], ["Si", "8f", 0.2161, 0.4562, 0.125], ["O", "8f", 0.1383, 0.1535, 0.1982], ["O", "8f", 0.1435, 0.1555, 0.042], ["O", "8f", 0.1641, 0.4841, 0.7028], ["O", "8f", 0.1663, 0.483, 0.5465], ["O", "8f", 0.1942, 0.1769, 0.708], ["O", "8f", 0.1966, 0.175, 0.5516], ["N", "8f", 0.0421, 0.0524, 0.8732], ["N", "8f", 0.0538, 0.2888, 0.8746], ["N", "8f", 0.0966, 0.3355, 0.123]], "relaxed_in": "r²SCAN", "starting_structure": "a measured one from the Crystallography Open Database"}, "ground_state": {"method": "r²SCAN", "program": "our DFT code", "energy_above_hull_meV_per_atom": 0, "magnetic_order": "none"}, "notes_on_the_results": {"notes": ["By its imaginary polar vibration the perfect crystal would distort at 0 K, and these numbers are for the undistorted form.", "Charges from +1 to −3 were calculated, in a supercell of 180 atoms whose images lie 12.2 Å apart. There, at one mean-value k-point, away from Γ, VASP relaxed 23 defect structures with PBEsol, and then, with r²SCAN, the best at each charge that the defect held. A relaxation stops, often at its first step in the second functional, once it is predicted to gain under 4 meV more in the first or 8 meV in the second, and that gain is counted. One that runs out of steps may have up to 50 meV left. The size correction (after Kumagai and Oba) uses a static permittivity taken as 11 to 32 by axis. In our DFT code's perturbation theory with r²SCAN a polar vibration is imaginary, at 31i cm⁻¹, so the crystal has no static permittivity of its own, and that vibration is taken as real and very soft. Of three sites it is on the one that is lowest at a charge of +1, by 0.00 and 0.02 eV in PBEsol. Its other charges were started only there, and on another site its levels may differ.", "Aligned by the mean electrostatic potential, HSE06's valence-band top lies 0.67 eV below r²SCAN's, and its conduction-band bottom 0.31 eV above r²SCAN's, whose gap is 4.80 eV with the supercell's settings. Unless it is said below, a deep level stays put while those edges move, so its depth changes by that edge's shift.", "The level (+1/−1) takes more than one electron at once (negative U), and there the charge 0 lies 0.27 eV higher. The level (−1/−3) takes more than one electron at once, but there the charge −2 lies 0.02 eV higher, so near that a negative U isn't shown.", "At a charge of +1, it has 2 N at 1.28 Å and 1 O at 1.32 Å, where Si had 2 O at 1.64 Å and 2 N at 1.70 Å (of which 1 O is now 2.66 Å away), and lies 0.7 Å off the site. At a charge of −1, it has 2 N at 1.32 Å, where Si had 2 O at 1.64 Å and 2 N at 1.70 Å (of which 2 O are now 2.46 Å away), and lies 0.3 Å off the site, and 2 O atoms have moved 0.9 Å away from the defect's site. At a charge of −3, it has 1 N at 1.26 Å, where Si had 2 O at 1.64 Å and 2 N at 1.70 Å (of which 2 O are now 2.75 Å away and 1 N is now 3.81 Å away), and lies 1.8 Å off the site.", "At a charge of +1 the defect can capture an electron from the conduction-band bottom, which frees 3.09 eV. The atoms then move, by 8.7 amu^½ Å in mass-weighted distance, and give 1.51 eV to phonons, so the emission peaks at 1.58 eV. Of that relaxation, 0.35 eV is the correction for the cell's size, mostly for the ions' polarisation beyond it. The motion and its forces are only those within the cell. By the forces that set off that motion, the phonons' mean energy is 88 meV, and so the Huang–Rhys factor is 17. That makes the band 0.86 eV wide at half its height in the cold, and 0.88 eV at 300 K. The two states' parabolas cross 0.42 eV up, which is the classical barrier to capture without light. Any error in HSE06's gap passes into these energies. This capture is at the level (+1/0), 2.68 eV above the valence-band top and 3.09 eV below the conduction-band bottom. That isn't among the levels above, since the state at a charge of 0 misses being stable by 0.27 eV where it comes nearest. In that state, with one unpaired electron and 46% of the atoms' spin on one N, it has 2 N at 1.25 Å, where Si had 2 O at 1.64 Å and 2 N at 1.70 Å (of which 2 O are now 2.35 to 2.39 Å away), and lies 0.5 Å off the site. Stiff modes rule the phonons' mean energy, and far softer ones the atoms' motion, so that Huang–Rhys factor can't be trusted. The electron is taken from its band's edge, though by this method it first traps itself in this crystal, by 0.35 eV, which would lower the zero-phonon line by as much. In our tests in GaN, this method's emission peaks were 0.15 to 0.9 eV too low.", "A separate search, for the crystal's doping limits, found this defect lower, with a formation energy at the valence-band top of 21.35 eV at a charge of −4, 26.50 eV at −5, 29.96 eV at −6 and 33.66 eV at −7, though perhaps on another site. So a stable charge or a level may be missing or wrong here.", "Only the nearest neighbours are listed, so longer bonds may be left out. HSE06 often makes so wide a gap too narrow, by a few tenths of an eV or, in the widest, by over 2 eV, so levels may lie further from one edge or both than is given, and one just inside the true gap may be missed. The edges' error also passes into the formation energies of charged states, and of those with a shallow or localised carrier."], "on_the_method": {"known_error": "This sort of defect wasn't checked systematically, but donors' levels deeper than 0.1 eV were 0.4 eV from measured ones on average, and anion vacancies' 0.6 eV; formation energies were 0.5 eV off for Schottky and Frenkel pairs, nearly all in halides, and a like calculation of neutral oxygen vacancies was 0.8 eV off."}}, "run_times": {"this_property": ["Our DFT code, r²SCAN single point (60 atoms, 12 k-points): 6 s on 16 vCPUs (AMD EPYC).", "Our DFT code, HSE06 single point with band energies (60 atoms, 9 k-points, bands at 4 k-points): 9.0 min on 16 vCPUs (AMD EPYC).", "Our DFT code, r²SCAN single point with band energies (60 atoms, 30 k-points, bands at 4 k-points): 13 s on 16 vCPUs (AMD EPYC).", "Our DFT code, r²SCAN DFPT Γ-point phonons, permittivity and Born charges with their ground state (60 atoms, 12 k-points, further k-points of its own for the field's response): 3.6 min on 16 vCPUs (AMD EPYC).", "pydefect, finite-size charge corrections, 24 runs: 2 to 5 s each on 4 vCPUs, summing to 72 s.", "Its runs, timed or not, include those on the perfect crystal, and any on an element, but not those behind its hull of competing phases."]}}